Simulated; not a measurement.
{"reaction": "SiCl3I → SiCl2I + Cl", "what": "Loss of Cl from trichloroiodosilane as a radical, in the gas", "about": "Each species is calculated as one uncharged molecule in vacuum, in its lowest form found, whatever its form in a real solid, liquid or vapour. Molecules are chosen to fill series, and some have never been made.", "series": ["Loss of Cl from MCl3I as a radical, in the gas", "Loss of X from SiIX3 as a radical, in the gas", "Loss of Cl from SiCl3Z as a radical, in the gas"], "method": {"program": "The DFT code, in Gaussian basis sets, with all electrons and scalar relativity (X2C).", "structures": "Shapes, conformers and spins were searched with the learned potential OrbMol-v2. The lowest few of each spin were then relaxed in PBE0-D3(BJ), which also gave the harmonic vibrations. That used x2c-TZVPPall on C and H, and the energies' basis on other atoms.", "energies": "Single points on those structures, each with a search for lower electronic states, in x2c-TZVPPall (quadruple zeta from K on) with added diffuse functions, and with no counterpoise correction. Open shells are unrestricted, and so is a singlet where that lowers it. Each species has the spin that is lowest in ωB97M-V, which is the main method. ωB97M(2) is a double hybrid.", "CCSD(T)": "On restricted Hartree–Fock orbitals, in x2c-TZVPPall, plus MP2's change on going to x2c-QZVPPall with added diffuse functions. Hf to Hg instead have cc-pwCVTZ-PP and cc-pwCVQZ-PP, with core potentials. The valence is correlated, with any shells just under it, and the rest is frozen. It isn't extrapolated to a complete basis.", "thermal_terms": "An ideal gas at 1 bar, of rigid rotors with PBE0-D3(BJ)'s unscaled harmonic vibrations. The entropy of modes under about 100 cm⁻¹ is damped by Grimme's formula. Only one conformer counts, so entropies and free energies of floppy molecules are rough. All the methods share these terms, and the spin–orbit shift.", "charges_and_bond_orders": "Intrinsic charges and spin populations come from the DFT code's own form of intrinsic atomic orbitals, and bond orders are Wiberg–Mayer indices in similar orbitals.", "spin_orbit_coupling": "Its shift is that of self-consistent two-component PBE0, in a triple-zeta basis with spin–orbit core potentials on heavy atoms. A light degenerate radical has its first-order lowering instead, and a free F, Cl or Br atom has its hydride's shift plus that lowering (an atom's from the DFT code's built-in PBE atom)."}, "check_against_measurements": "On 36 measured main-group bond enthalpies (nearly all to H, halogens or alkyls, and none of them to Ga or In), ωB97M-V is off by a mean of 10 kJ/mol (3.1%), and passes the marks that were set beforehand. Its changes between like molecules are 18% off, and 40 of the 40 clear ones have the right sign. The other methods' mean errors are PBE0-D3(BJ) 4.7% on 39, r²SCAN-D4 5.4% on 39, ωB97M(2) 3.3%, CCSD(T) 3.3% on 38. Cases that the two ωB97M functionals were probably fitted to don't count for those.", "check_of_the_search": "Of 139 random reactions that were searched again, with 2.5 times the effort and other random starts, 0 of 263 species and 2 of 32 saddles came out over 4 kJ/mol lower. The largest fall in a barrier was 41 kJ/mol (13%). The reaction enthalpies moved by a mean of 0.1 kJ/mol (0.04%). That leaves out 1 whose repeat hadn't ended.", "products_less_reactants": {"enthalpy_at_298_K_kJ_per_mol": {"ωB97M-V": 448.1, "PBE0-D3(BJ)": 430.1, "r²SCAN-D4": 427.6, "ωB97M(2)": 445.0, "CCSD(T)": 438.4}, "agreement": "The 5 values agree on its sign. They span 20 kJ/mol, or 5% of ωB97M-V's.", "its_parts_kJ_per_mol": {"ωB97M-V electronic energy": 455.3, "spin–orbit shift": -4.2, "PBE0-D3(BJ) zero-point energy": -5.7, "heating to 298 K": 2.6}, "PBE0-D3(BJ)_entropy_at_298_K_J_per_mol_K": 151, "ωB97M-V_Gibbs_energy_at_1_bar_kJ_per_mol": {"298 K": 403, "500 K": 372, "700 K": 341}, "D3(BJ)_dispersion's_part_of_PBE0's_value_kJ_per_mol": 7.6}, "the_broken_bond_in_PBE0-D3(BJ)": {"ligand": "Cl", "distances_Å": {"Si–Cl": 2.028}, "bond_order": 0.9, "relaxed_force_constant_N_per_m": 298, "ligand's_intrinsic_charge_e": -0.28, "ligand's_Bader_charge_e": -0.74, "electronic_energy_to_part_the_unrelaxed_fragments_kJ_per_mol": 437, "their_relaxation_afterwards_kJ_per_mol": {"the rest": -1, "the ligand": 0}}, "ceilings_on_the_rate": {"method": "A rough ceiling, as no path was searched: the equilibrium constant, times the rate at which the two products would rejoin if every collision of hard spheres 5 Å across did so, and at most kT/h. A barrier to rejoining, a change of spin or the need to line up makes the real rate lower, perhaps by powers of ten. It's the forward rate alone, in the high-pressure limit, so a small molecule at a reactor's pressure can be far slower, and a surface far faster. The rates aren't checked against measurements, and an error of 10 kJ/mol changes one 8-fold at 300 °C. The methods share their entropies, whose error can be tenfold too, and isn't in the spread.", "200 °C": {"log10_of_the_rate_per_s": {"ωB97M-V": -31.7, "PBE0-D3(BJ)": -29.7, "r²SCAN-D4": -29.4, "ωB97M(2)": -31.4, "CCSD(T)": -30.6}, "spread_across_methods_in_powers_of_ten": 2.3, "in_ωB97M-V": {"set_by": "the products' parting", "ΔH_kJ_per_mol": 448, "log10_of_the_prefactor_of_exp(−ΔH/RT)_per_s": 17.8}}, "300 °C": {"log10_of_the_rate_per_s": {"ωB97M-V": -23.1, "PBE0-D3(BJ)": -21.4, "r²SCAN-D4": -21.2, "ωB97M(2)": -22.8, "CCSD(T)": -22.2}, "spread_across_methods_in_powers_of_ten": 1.9, "in_ωB97M-V": {"set_by": "the products' parting", "ΔH_kJ_per_mol": 448, "log10_of_the_prefactor_of_exp(−ΔH/RT)_per_s": 17.8}}, "400 °C": {"log10_of_the_rate_per_s": {"ωB97M-V": -17.0, "PBE0-D3(BJ)": -15.6, "r²SCAN-D4": -15.5, "ωB97M(2)": -16.8, "CCSD(T)": -16.3}, "spread_across_methods_in_powers_of_ten": 1.6, "in_ωB97M-V": {"set_by": "the products' parting", "ΔH_kJ_per_mol": 448, "log10_of_the_prefactor_of_exp(−ΔH/RT)_per_s": 17.7}}}, "species": [{"species": "SiCl3I", "name": "trichloroiodosilane", "formula": "Cl3ISi", "spin": "singlet", "starts_relaxed": {"by the learned potential": 16, "by DFT, until clearly higher": 3}, "in_PBE0-D3(BJ)": {"bonds_to_the_centre": [{"ligand": "Cl", "count": 3, "distances_Å": {"Si–Cl": 2.027}, "bond_order": 0.9, "relaxed_force_constant_N_per_m": 298, "ligand's_intrinsic_charge_e": -0.28}, {"ligand": "I", "count": 1, "distances_Å": {"Si–I": 2.411}, "bond_order": 0.98, "relaxed_force_constant_N_per_m": 199, "ligand's_intrinsic_charge_e": -0.12}], "angles_degrees": {"Cl–Si–Cl": [109], "Cl–Si–I": [110]}, "centre's_charge_e": {"intrinsic": 0.96, "Bader": 2.77}, "dipole_moment_D": 0.46, "highest_filled_level_eV": -8.27, "orbital_gap_eV": 6.7, "zero_point_energy_kJ_per_mol": 17.1, "entropy_at_298_K_J_per_mol_K": 363, "strongest_harmonic_infrared_bands_[cm⁻¹,km/mol]": [[164, 3], [192, 5], [334, 17], [525, 172], [607, 290]], "atoms_Å": "Si 0.000 0.000 0.000; Cl -0.069 -1.852 -0.823; Cl -1.894 0.652 0.313; Cl 0.921 1.258 -1.296; I 1.208 -0.068 2.085"}}, {"species": "SiCl2I", "name": "dichloroiodosilicon", "formula": "Cl2ISi", "spin": "doublet", "⟨S²⟩_in_ωB97M-V": 0.753, "starts_relaxed": {"by the learned potential": 16, "by DFT, until clearly higher": 3}, "in_PBE0-D3(BJ)": {"bonds_to_the_centre": [{"ligand": "Cl", "count": 2, "distances_Å": {"Si–Cl": 2.048}, "bond_order": 0.96, "relaxed_force_constant_N_per_m": 270, "ligand's_intrinsic_charge_e": -0.28}, {"ligand": "I", "count": 1, "distances_Å": {"Si–I": 2.438}, "bond_order": 1.06, "relaxed_force_constant_N_per_m": 172, "ligand's_intrinsic_charge_e": -0.1}], "angles_degrees": {"Cl–Si–Cl": [108], "Cl–Si–I": [110]}, "centre's_charge_e": {"intrinsic": 0.65, "Bader": 1.95}, "centre's_intrinsic_spin_population": 0.68, "dipole_moment_D": 0.54, "highest_filled_level_eV": -6.87, "orbital_gap_eV": 3.25, "zero_point_energy_kJ_per_mol": 11.3, "entropy_at_298_K_J_per_mol_K": 349, "strongest_harmonic_infrared_bands_[cm⁻¹,km/mol]": [[203, 2], [347, 29], [525, 142], [574, 146]], "atoms_Å": "Si 0.000 0.000 0.000; Cl -1.344 1.027 1.155; Cl 0.019 0.835 -1.870; I 2.224 0.090 0.997"}}, {"species": "Cl", "name": "chlorine atom", "formula": "Cl", "smiles": "[Cl]", "spin": "doublet", "⟨S²⟩_in_ωB97M-V": 0.752}], "run_times": ["search over shapes, conformers and spins, with the learned potential OrbMol-v2, 2 runs (4 to 5 atoms): 15 to 17 s each on 4 vCPUs (AMD EPYC).", "PBE0-D3(BJ) relaxations and vibrations, in the DFT code, 3 runs (1 to 5 atoms): 5 to 337 s each on 4 vCPUs (AMD EPYC, Intel Xeon).", "single points in four functionals, with PBE0's charges and bond orders, in the DFT code, 3 runs (1 to 5 atoms): 7 to 67 s each on 4 vCPUs (AMD EPYC, Intel Xeon).", "PBE0 single points without and with spin–orbit coupling, in the DFT code, 3 runs (2 to 5 atoms): 3 to 32 s each on 4 vCPUs (AMD EPYC).", "CCSD(T) in a triple-zeta basis, and MP2 in a quadruple-zeta one, in the DFT code, 2 runs (4 to 5 atoms): 42 to 70 s each on 8 vCPUs (AMD EPYC).", "CCSD(T) in a triple-zeta basis, and MP2 in a quadruple-zeta one, in the DFT code (1 atoms): 4 s on 4 vCPUs (AMD EPYC).", "PBE0-D3(BJ) single points of the two unrelaxed fragments, in the DFT code (4 atoms): 9 s on 4 vCPUs (AMD EPYC)."]}